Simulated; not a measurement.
{"property": "core-level binding energies and their shifts (XPS)", "surface": "bare θ-TaN(0001), ending in Ta", "species": "MeOH (methanol), after a reaction on the surface. It is split into CH3O (bonded to the surface's Ta) and H (bonded to the surface's Ta). Within the adsorbate 1 O–H bond opened.", "structure_from": "r²SCAN+rVV10 in our DFT code relaxed it, after a search with a learned potential. That search was for the whole adsorbate and met this product on the way, so other products may lie lower, and the barrier to it wasn't calculated. In that functional it lies at -3.88 eV from the clean slab and the free adsorbate.", "series": ["Core levels of the products of the adsorption of water and the alcohols, ROH, on bare θ-TaN(0001), ending in Ta, changing the group R", "Core levels of the products of the adsorption of MeOH on the bare close-packed faces of TiN, TaN and WC, changing the compound"], "slab": "The slab was cut from the bulk crystal, with 7 atomic layers, and Ta outermost on both sides. The lowest 3 are held at the bulk's places. Here its cell has 48 Ta, 36 N, C, O and 4 H in all, on 0.89 nm², which makes 1.12 of the added species per nm². θ-TaN has the structure of WC, and isn't the usual hexagonal phase, ε. Barrier films are mostly cubic or amorphous. The clean face is metastable, as a rearranged form of a slab of 84 atoms lies about 2.9 eV lower in r²SCAN+rVV10.", "definition": "A binding energy is the energy that takes one electron out of that atom's core shell, with the other electrons relaxed and the nuclei held, as in the main line of an X-ray photoelectron spectrum (XPS). It counts from the Fermi level. For a shift from a gas, the clean face's work function is added. A shift is this line less the other, so that a positive one is a higher binding energy. Its initial-state part is the change in the depth of the shell's Kohn–Sham level without a hole, and its final-state part is the rest, which is negative where the hole is better screened. Satellites, multiplets and vibrations are left out.", "method": "Plane-wave PAW DFT in VASP 6.6.1, in r²SCAN, RPBE and PBEsol, all on that one structure, with a cutoff of 450 eV, real-space projectors, Gaussian smearing of 0.15 eV, a shifted 3×3 mesh, and the Coulomb kernel cut off across the vacuum. The PAW files are Ta_pv, N_GW, C, O and H. Each energy is the difference of two self-consistent total energies, with and without the hole (ΔSCF). The hole is spherical and has no spin, and the rest of the core is frozen. The runs have no spin. The electron goes to the Fermi level. Our own classical correction, for a charge and its mirror image with the calculated dipole, takes out the repulsion of the hole's periodic images. Charges are Bader's, from critic2, and count the hole's own. They're only a rough guide to a shift, since a hole makes its atom's basin swell, and the border between two atoms of one element moves easily. So a species' gain of Bader electrons overstates what the hole draws from the slab, most of all where its atom is bonded to the surface. A bond here is a distance within about 0.4 Å of the sum of two covalent radii.", "scale": "The calculation gives only differences, so each functional is made to match one measured line of each element, which no shift depends on: O 1s at 539.9 eV in H2O gas (as given by Ozaki et al., 2016); C 1s at 290.84 eV in CH4 gas (as given by Wang and Chong, 2025); Ta 4f7/2 at 21.6 eV from the Fermi level in tantalum (as given by the X-Ray Data Booklet); N 1s at 405.52 eV in NH3 gas (as given by Jana and Herbert, 2023).", "known_errors": "Our lab check was on faces of metals, clean and with atoms or small molecules. r²SCAN missed 19 measured shifts of the substrate's own top atoms by 0.07 eV on average, or 20% of their mean size (RPBE by 0.06 eV and PBEsol by 0.06 eV), and by 0.1 at most, and had the right sign in 15 of the 15 of 0.2 eV or more. It missed 34 binding energies by 0.20 eV on average, or 0.05% (RPBE by 0.26 eV and PBEsol by 0.27 eV), and by 0.7 at most. In a change of those from one species or surface to another it missed by 0.29 eV, or 23% of the changes' mean size. That met our own marks. It had no case like this one, with such a species on this sort of substrate, so these values' errors may be larger. The scale of Ta is set in a metallic crystal, and carries over to other materials less well. On such scales r²SCAN's binding energies of gases were off from measurements by -0.1 to +0.1 eV for Sn, -1.2 to -0.3 eV for Ti, -1.1 to -0.3 eV for Cr, +0.3 to +0.4 eV for Fe and +0.2 to +0.9 eV for Co (at most 0.3%), and no other element was tested. A distance between such a line and another element's has that error too, and shifts between like compounds should be surer. On the molecules by which we chose the PAW files, r²SCAN's shifts differed on average from those of all-electron PySCF, whose whole core relaxes, by 0.03 eV for O (2%; 8 molecules; 0.05 eV in the final-state part alone), 0.05 eV for C (1%; 10 molecules; 0.03 eV in the final-state part alone), 0.19 eV for Ta (6%; 3 molecules; 0.07 eV in the final-state part alone) and 0.04 eV for N (1%; 8 molecules; 0.02 eV in the final-state part alone). In tests on Al, Cu or Ru, a line moved by 0.02 eV on average and 0.07 at most with the holes twice as far apart, at the same coverage (6 holes, in PBEsol); by 0.01 eV on average and 0.02 at most with a finer k-mesh (6 holes, in PBEsol); by 0.04 eV on average and 0.14 at most with a cutoff of 600 eV and exact projectors (6 holes, in r²SCAN). At the top of a tall species the holes' distance moved one by 0.11 eV. No thicker slab of a metal was tested. No shift of a surface species from a free molecule was checked against measurements, and such a one also has the error of the face's vacuum level. The lines are for this coverage, and include the field of the species in the other cells. In three PBEsol tests outside metals, a quarter of the coverage moved a line by 0.14 to 0.37 eV, or 14 to 27% of the species' change to the vacuum level. A line also depends on its structure: bonds 0.02 Å shorter moved one molecule's Hf 4f by 0.22 eV.", "substrate": {"about": "Its own lines are of a hole in a supercell of 128 atoms of the bulk crystal, at the slab's calculated lattice. The scales' crystals have lattices of their own, so even a pure metal's line can differ a little from the one that sets its scale.", "binding_energy_eV": {"Ta 4f7/2": {"r²SCAN": 23.52, "RPBE": 23.37, "PBEsol": 23.3}, "N 1s": {"r²SCAN": 397.9, "RPBE": 398.02, "PBEsol": 398.23}}, "clean_face's_work_function_eV": {"r²SCAN": 5.14, "RPBE": 4.93, "PBEsol": 5.16}, "work_function_with_the_species_in_r²SCAN_eV": 4.36}, "lines": [{"line": "O 1s", "atom": "O1", "which_is": "O in CH3O, bonded to C, and to 3 Ta of the surface", "atoms_like_it_with_itself": 1, "bond_lengths_ang": {"C": [1.45], "surface Ta": [2.07, 2.26, 2.26]}, "height_over_the_clean_face's_outermost_heavy_atom_ang": 1.4, "binding_energy_eV": {"r²SCAN": 532.62, "RPBE": 532.68, "PBEsol": 532.88}, "shifts": [{"from": "free MeOH's O bonded to H and C", "eV": {"r²SCAN": -1.33, "RPBE": -1.47, "PBEsol": -1.15}, "initial-state_part_in_r²SCAN_eV": 3.01, "final-state_part_in_r²SCAN_eV": -4.34}], "in_r²SCAN": {"bader_charge_without_and_with_the_hole_e": [-1.25, -0.79], "species'_gain_of_bader_electrons_with_the_hole": 0.42, "correction_for_the_hole's_images_already_included_eV": -0.01}}, {"line": "C 1s", "atom": "C2", "which_is": "C in CH3O, bonded to 3 H and O", "atoms_like_it_with_itself": 1, "bond_lengths_ang": {"H": [1.09, 1.09, 1.09], "O": [1.45]}, "height_over_the_clean_face's_outermost_heavy_atom_ang": 2.8, "binding_energy_eV": {"r²SCAN": 286.46, "RPBE": 286.42, "PBEsol": 286.37}, "shifts": [{"from": "free MeOH's C bonded to 3 H and O", "eV": {"r²SCAN": -0.9, "RPBE": -1.09, "PBEsol": -0.95}, "initial-state_part_in_r²SCAN_eV": 1.87, "final-state_part_in_r²SCAN_eV": -2.77}], "in_r²SCAN": {"bader_charge_without_and_with_the_hole_e": [0.4, -0.66], "species'_gain_of_bader_electrons_with_the_hole": 0.43, "correction_for_the_hole's_images_already_included_eV": -0.05}}, {"line": "Ta 4f7/2", "atom": "Ta3", "which_is": "surface Ta bonded to H and 3 N, and to O of the species", "atoms_like_it_with_itself": 2, "bond_lengths_ang": {"H": [2.07], "N": [2.23, 2.23, 2.25], "species O": [2.26]}, "height_over_the_clean_face's_outermost_heavy_atom_ang": 0.0, "binding_energy_eV": {"r²SCAN": 23.04, "RPBE": 22.99, "PBEsol": 22.99}, "shifts": [{"from": "the substrate's own line", "eV": {"r²SCAN": -0.48, "RPBE": -0.37, "PBEsol": -0.31}, "initial-state_part_in_r²SCAN_eV": -0.04, "final-state_part_in_r²SCAN_eV": -0.44}], "in_r²SCAN": {"bader_charge_without_and_with_the_hole_e": [1.12, 0.55], "correction_for_the_hole's_images_already_included_eV": 0.0}}, {"line": "Ta 4f7/2", "atom": "Ta4", "which_is": "surface Ta bonded to H and 3 N", "atoms_like_it_with_itself": 1, "bond_lengths_ang": {"H": [1.84], "N": [2.21, 2.24, 2.24]}, "height_over_the_clean_face's_outermost_heavy_atom_ang": 0.0, "binding_energy_eV": {"r²SCAN": 22.56, "RPBE": 22.53, "PBEsol": 22.53}, "shifts": [{"from": "the substrate's own line", "eV": {"r²SCAN": -0.96, "RPBE": -0.84, "PBEsol": -0.78}, "initial-state_part_in_r²SCAN_eV": -0.51, "final-state_part_in_r²SCAN_eV": -0.45}], "in_r²SCAN": {"bader_charge_without_and_with_the_hole_e": [0.97, 0.33], "correction_for_the_hole's_images_already_included_eV": 0.0}}, {"line": "Ta 4f7/2", "atom": "Ta5", "which_is": "surface Ta bonded to 3 N, and to O of the species", "atoms_like_it_with_itself": 1, "bond_lengths_ang": {"N": [2.22, 2.22, 2.26], "species O": [2.07]}, "height_over_the_clean_face's_outermost_heavy_atom_ang": 0.0, "binding_energy_eV": {"r²SCAN": 22.89, "RPBE": 22.85, "PBEsol": 22.84}, "shifts": [{"from": "the substrate's own line", "eV": {"r²SCAN": -0.63, "RPBE": -0.52, "PBEsol": -0.46}, "initial-state_part_in_r²SCAN_eV": -0.2, "final-state_part_in_r²SCAN_eV": -0.43}], "in_r²SCAN": {"bader_charge_without_and_with_the_hole_e": [1.06, 0.45], "correction_for_the_hole's_images_already_included_eV": 0.0}}], "agreement_of_the_functionals": {"shifts_whose_sign_they_agree_on": 5, "shifts_whose_sign_they_disagree_on": 0, "their_mean_span": "0.21 eV, or 24% of the shifts' mean size"}, "clean_face's_top_atoms'_binding_energies_in_r²SCAN_eV": ["Ta bonded to 3 N, 0.0 Å deep: 22.60", "Ta bonded to 6 N, 2.9 Å deep: 23.29"], "structure": {"about": "In Å, with z along the outward normal. The atoms with lines are numbered, and the rest of the species and the slab's nearest atoms follow.", "cell_ang": [[10.15, 0.0, 0.0], [-5.075, 8.79, 0.0], [0.0, 0.0, 22.0]], "atoms": ["O1 0.00 0.00 0.00", "C2 0.01 0.02 1.45", "Ta3 1.81 0.17 -1.34", "Ta4 -3.26 -5.65 -1.37", "Ta5 -0.78 -1.35 -1.36", "H 0.52 -0.88 1.80", "H 0.54 0.91 1.78", "H -1.03 0.04 1.79", "H -4.03 -6.98 -0.34", "N -2.43 -4.21 -2.83", "N -2.44 -1.30 -2.83", "N 0.09 -2.77 -2.83", "N 2.64 -1.29 -2.81", "N 2.64 1.63 -2.81", "N -4.98 -5.69 -2.81", "N 0.10 0.17 -2.79", "Ta -0.76 1.66 -1.34", "Ta -3.28 -5.69 -4.23", "Ta -0.75 -1.29 -4.23", "Ta -3.29 -2.76 -1.36", "Ta -0.75 -4.23 -1.36", "Ta 1.79 0.17 -4.22", "Ta 4.31 -1.29 -1.35", "Ta 4.34 1.63 -1.36", "Ta -5.83 -4.21 -1.36", "Ta -3.31 0.17 -1.36", "Ta 1.80 -2.78 -1.36"]}, "run_times": ["the ground state of a slab in VASP, in PBEsol and then RPBE and then r²SCAN (90 atoms): 3,008 s on 16 vCPUs (Intel Xeon).", "a core hole of a slab in VASP, in PBEsol and then RPBE and then r²SCAN, 5 runs (90 atoms): 1,324 to 1,680 s each on 16 vCPUs (AMD EPYC, Intel Xeon)."]}